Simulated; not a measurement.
{"formula": "CsBa2Ta3O10", "space_group": "P4/mmm", "property": "point defect", "of": {"defect": "O vacancy", "site": ["O", "2h", 0.5, 0.5, 0.1001]}, "method": {"name": "r²SCAN supercell at one k-point, searched from several starting structures in PBEsol, corrected for its size, and set against HSE06's band edges", "program": "VASP 6.6.1, with our DFT code for the band edges and the permittivity, and pydefect 0.10.1 for the correction", "known_error": "Seven anion vacancies' levels were 0.6 eV from measured ones on average; formation energies were 0.5 eV off for Schottky and Frenkel pairs, nearly all in halides, and a like calculation of neutral oxygen vacancies was 0.8 eV off."}, "notes": ["Charges from +2 to 0 were calculated, in a supercell of 128 atoms whose images lie 11.2 Å apart. There, at one mean-value k-point, away from Γ, VASP relaxed six defect structures with PBEsol, and then, with r²SCAN, the best at each charge that the defect held. A relaxation stops, often at its first step in the second functional, once it is predicted to gain under 4 meV more in the first or 8 meV in the second, and that gain is counted. One that runs out of steps may have up to 50 meV left. The size correction (after Kumagai and Oba) uses a static permittivity of 15 to 35 by axis. Of three sites it is on the one that is lowest at a charge of +2, by 0.94 and 1.99 eV in PBEsol. Its other charges were started only there, and on another site its levels may differ. Of the four sites that O has, only three were calculated.", "In such a compound of Ta, HSE06's gap may be too wide as well as too narrow, and the levels' depths err with it. The edges' error also passes into the formation energies of charged states, and of those with a shallow or localised carrier.", "The remaining notes are on the crystal's structure and ground state.", "The gap in r²SCAN is typically 20 to 30% too narrow, by our tests."], "caution": "Some of these results are doubtful; see the notes after them.", "structure": {"cell": {"a": 3.963, "c": 15.901}, "sites": [["Cs", "1a", 0, 0, 0], ["Ba", "2g", 0, 0, 0.3566], ["Ta", "1d", 0.5, 0.5, 0.5], ["Ta", "2h", 0.5, 0.5, 0.2109], ["O", "2e", 0, 0.5, 0.5], ["O", "2h", 0.5, 0.5, 0.1001], ["O", "2h", 0.5, 0.5, 0.376], ["O", "4i", 0, 0.5, 0.2357]], "relaxed_in": "r²SCAN", "starting_structure": "a calculated one, made by putting other elements into a structure from the Materials Project or the Crystallography Open Database and relaxing it with the learned potential PET-OMat"}, "values": {"host_band_gap_eV": 3.38, "stable_charges": [2, 1, 0], "further_charges_may_be_stable": true, "transition_levels": [{"charges": "+2/+1", "above_valence_band_eV": 3.35, "below_conduction_band_eV": 0.03, "kind": "shallow donor"}, {"charges": "+1/0", "above_valence_band_eV": 3.37, "below_conduction_band_eV": 0.01, "kind": "shallow donor"}], "formation_energy_with_fermi_level_at_valence_band_top_eV": {"+2": -6.36, "+1": -3.01, "0": 0.36}, "formation_energy_with_fermi_level_in_mid_gap_eV": -2.98, "growth_for_these_energies": {"favours_the_defect": "most", "chemical_potentials_from_elements_at_0_K_eV": {"O": -4.6}, "in_equilibrium_with": ["elemental Ta", "solid Ba₅Ta₄O₁₅ from the Materials Project", "solid Cs₂BaTa₂O₇ from Alexandria"]}, "opposite_growth": {"chemical_potentials_from_elements_at_0_K_eV": {"O": -1.1}, "in_equilibrium_with": ["O₂ gas at 1000 K and 1 bar"], "adds_to_formation_energy_eV": 3.5}}, "ground_state": {"method": "r²SCAN", "program": "our DFT code", "energy_above_hull_meV_per_atom": 0, "magnetic_order": "none"}, "notes_on_the_results": {"notes": ["Aligned by the mean electrostatic potential, HSE06's valence-band top lies 0.73 eV below r²SCAN's, and its conduction-band bottom 0.22 eV above r²SCAN's, whose gap is 2.43 eV with the supercell's settings. These values leave out spin–orbit coupling, which hardly changes the ground state's gap. Unless it is said below, a deep level stays put while those edges move, so its depth changes by that edge's shift.", "The level (+2/+1) is shallow: no deeper state of its electron was found by a search that began in PBEsol, and a hydrogen-like model with a calculated band mass of 0.44 free-electron masses binds it by roughly 0.035 eV. The level (+1/0) is shallow: no deeper state of its electron was found by a search that began in PBEsol, and a hydrogen-like model with a calculated band mass of 0.44 free-electron masses binds it by under 0.01 eV.", "At a charge of +2, its nearest Ta (at first 1.76 Å away) moves about 0.55 Å outwards.", "No run was made at a negative charge, since the search stops where PBEsol shows no level of the defect's own for more electrons, so such a state isn't ruled out.", "O₂ is taken as no richer than at 1000 K and 1 bar, and all else is at 0 K. With the Fermi level less than 3.18 eV above the valence-band top its energy is below zero, so it would form until it had pushed the Fermi level back."]}, "run_times": {"this_property": ["Our DFT code, HSE06 single point with band energies (16 atoms, 36 k-points, bands at 3 k-points): 77 s on 16 vCPUs (Intel Xeon).", "Our DFT code, r²SCAN single point with band energies (16 atoms, 98 k-points, bands at 4 k-points): 19 s on 4 vCPUs (Intel Xeon).", "Our DFT code, r²SCAN DFPT Γ-point phonons, permittivity and Born charges with their ground state (16 atoms, 64 k-points, further k-points of its own for the field's response): 50 s on 16 vCPUs (Intel Xeon).", "pydefect, finite-size charge corrections, 7 runs: 2 to 4 s each on 4 vCPUs (AMD EPYC), summing to 16 s.", "Its runs, timed or not, include those on the perfect crystal, and any on an element, but not those behind its hull of competing phases."]}}